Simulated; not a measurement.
{"formula": "LaF3", "space_group": "Pmmn", "property": "relaxed structure and formation energy", "method": {"name": "r²SCAN", "program": "dft", "known_error": "On oxides and halides in our tests, it missed measured formation enthalpies by 0.07 eV per atom and volumes by 1% on average. Its competing phases and elements may have used any of our builds. Put on one zero, their energies agreed within 0.13 meV per atom in nine of ten, but about one magnetic run in fifty ended in another state."}, "notes": ["A learned potential took the relaxation's first steps, and DFT finished it. No distortion of lower symmetry was looked for, except any that an order of spins or orbitals brings, so the crystal may be unstable against one.", "The hull is built from a list of measured and predicted phases of these elements, in the same method. Most of those were relaxed by a learned potential and then loosely by DFT, which in a few left the potential's cell as it was.", "A label such as F1 counts that element's sites, in the structure's order.", "The formation energy is relative to double hcp La and F₂ molecules.", "The gap of a halide in r²SCAN is typically 25 to 35% too narrow, by our tests."], "values": {"formation_energy_eV_per_atom": -4.413, "energy_above_hull_meV_per_atom": 95, "cohesive_energy_eV_per_atom": 6.06, "band_gap_eV": 6.27, "gap_is_direct": true, "least_direct_gap_eV": 6.27, "density_g_per_cm3": 6.42, "volume_Å3_per_atom": 12.67, "magnetic_order": "none", "dimensions_of_bonding": 3, "is_polar": false, "nearest_neighbours_Å": {"La–F": 2.45, "F–F": 2.46}, "neighbours": {"La": "12 F at 2.45 to 2.88 Å [LaF₁₂ anticuboctahedron]", "F1": "2 F at 2.46 Å and 4 La (2 at 2.61 and 2 at 2.68 Å)", "F2": "4 La (1 at 2.45, 2 at 2.51 and 1 at 2.88 Å)"}, "shortest_distances_of_other_pairs_Å": {"La–La": 3.94}, "lowest_mixture_of_other_formulas": [{"formula": "La4F15", "space_group": "R-3c", "share_of_atoms": 0.679, "formation_energy_eV_per_atom": -3.565, "structure_is_by_analogy": true}, {"formula": "LaF2", "space_group": "Fm-3m", "share_of_atoms": 0.321, "formation_energy_eV_per_atom": -3.783, "structure_is_from": "the Materials Project"}], "energy_above_that_mixture_meV_per_atom": -778}, "measured": ["Measured on LaF3 (P-3c1): band gap 9.7 eV.", "Measured on LaF3 (P-3c1): band gap 10.0 eV (approximate).", "Measured on LaF3 (P-3c1): cohesive energy 6.13 eV per atom (heats of formation).", "Measured on LaF3 (P-3c1): density 5.99 g/cm³.", "Measured on LaF3 (P-3c1): density 5.9 g/cm³ (293 K).", "Measured on LaF3 (P-3c1): formation enthalpy -1699.5 kJ/mol, or -4.4036 eV/atom (298 K).", "Measured on LaF3 (P-3c1): formation enthalpy -1700 kJ/mol, or -4.405 eV/atom.", "Measured on LaF3 (P-3c1): optical gap 10.1 eV (295 K, synchrotron VUV absorption edge).", "Measured on LaF3 (P-3c1): volume 13.80 Å³/atom (diffraction).", "Measured on LaF3 (P-3c1): volume 13.69 Å³/atom (diffraction).", "Measured on LaF3 (P-3c1): volume 13.74 Å³/atom (diffraction)."], "structure": {"origin_choice": 2, "cell": {"a": 4.149, "b": 5.262, "c": 4.642}, "sites": [["La", "2a", 0.25, 0.25, 0.224], ["F", "2b", 0.25, 0.75, 0.116], ["F", "4e", 0.25, 0.0031, 0.6715]], "relaxed_in": "r²SCAN", "before_relaxation": {"source": "a calculated one from the Materials Project", "space_group": "Pmmn", "origin_choice": 2, "cell": {"a": 4.199, "b": 5.332, "c": 4.664}, "sites": [["La", "2a", 0.25, 0.25, 0.2245], ["F", "2b", 0.25, 0.75, 0.1121], ["F", "4e", 0.25, 0.0015, 0.6717]]}}, "notes_on_the_results": {"notes": ["Through its 12 F, La shares faces with 6 La, edges with 6 La, and corners with 2 La.", "The crystal lies 95 meV per atom above another structure of this formula, a measured one (COD 9017319) in space group P-3c1. That structure has a formation energy of −4.508 eV per atom and 13.7 Å³ per atom, and is listed with 24 atoms in its primitive cell. On its own mesh of k-points, that structure's gap is 7.1 eV in r²SCAN.", "No moments survive from a start with parallel spins.", "The band gap is direct, at Γ."]}, "run_times": {"relaxation_and_ground_state": ["r²SCAN single point, 2 runs (8 atoms): 7 s (96 k-points, spin-polarised) and 10 s (360 k-points) on 4 vCPUs (AMD EPYC).", "r²SCAN relaxation (8 atoms, 96 k-points, 6 steps): 8 s on 4 vCPUs (AMD EPYC).", "r²SCAN single point with band energies, 2 runs (8 atoms, 96 k-points): 6 s (bands at 4 k-points) and 12 s (bands at 120 k-points) on 4 vCPUs (AMD EPYC).", "Together these used 2.9 vCPU-minutes."]}}